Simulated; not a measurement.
{"formula": "Cs5I4Cl", "space_group": "Immm", "property": "spin–orbit splittings at the band edges", "method": {"name": "r²SCAN with spin–orbit coupling", "program": "dft", "known_error": "In our tests on 11 semiconductors with no atom heavier than tellurium, r²SCAN's split-off energies were typically 5% under the measured ones (in Carrier and Wei, arXiv:cond-mat/0403409), while its gaps are usually too narrow, and its spin splittings have had only one test against measurement (Sakano et al., arXiv:1205.3005)."}, "notes": ["The bands, and so the gap, were made self-consistent with spin–orbit coupling, with no atom moved.", "The crystal has an inversion, which with time reversal keeps every level twofold, so no band's spins are split.", "The remaining notes are on the crystal's structure and ground state.", "The gap of a halide in r²SCAN+rVV10 is typically 25 to 35% too narrow, by our tests.", "With spin–orbit coupling a gap in r²SCAN+rVV10 is usually too narrow, so it needn't be nearer the real one than the gap without."], "values": {"r²SCAN_gap_without_the_coupling_eV": 4.54, "r²SCAN_gap_with_the_coupling_eV": 4.24, "valence_top_at": "Γ", "conduction_bottom_at": "Γ", "valence_spin_splitting_meV": 0, "valence_spin_splitting_coefficient_α_eV_Å": 0, "conduction_spin_splitting_meV": 0, "conduction_spin_splitting_coefficient_α_eV_Å": 0}, "structure": {"cell": {"a": 5.295, "b": 7.551, "c": 26.643}, "sites": [["Cs", "2a", 0, 0, 0], ["Cs", "4i", 0, 0, 0.2043], ["Cs", "4i", 0, 0, 0.4133], ["I", "4j", 0.5, 0, 0.101], ["I", "4j", 0.5, 0, 0.3081], ["Cl", "2d", 0.5, 0, 0.5]], "relaxed_in": "r²SCAN+rVV10", "starting_structure": "a calculated one from the Alexandria database"}, "ground_state": {"method": "r²SCAN+rVV10", "program": "dft", "energy_above_hull_meV_per_atom": 53, "magnetic_order": "none"}, "notes_on_the_results": {"notes": ["Without the coupling, neither edge is a threefold level that lies clear of the other bands, so no split-off energy is given."]}, "run_times": {"this_property": ["r²SCAN single point, 2 runs (10 atoms): 13 s (25 k-points) and 17 s (80 k-points) on 4 vCPUs (Intel Xeon).", "r²SCAN single point with band energies, 2 runs (10 atoms, 25 k-points): 11 s (bands at 4 k-points) and 37 s (bands at 38 k-points) on 4 vCPUs (Intel Xeon).", "r²SCAN+SOC single point with band energies (10 atoms, 25 k-points, with a search for the band edges over many further k-points): 30 s on 16 vCPUs (Intel Xeon).", "Together these used 13 vCPU-minutes."]}}